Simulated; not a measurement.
{"formula": "Mn3Al4Si2", "space_group": "C2", "property": "relaxed structure and formation energy", "method": {"name": "r²SCAN", "program": "dft", "known_error": "On magnetic metals in our tests, it missed measured formation enthalpies by 0.08 eV per atom and volumes by 2% on average. Its competing phases and elements may have used one too. Put on one zero, their energies agreed within 0.13 meV per atom in nine of ten, but about one magnetic run in fifty ended in another state."}, "notes": ["A learned potential took the relaxation's first steps, and DFT finished it. No distortion of lower symmetry was looked for, except any that an order of spins or orbitals brings, so the crystal may be unstable against one.", "The hull is built from a list of measured and predicted phases of these elements, in the same method. Most of those were relaxed by a learned potential and then loosely by DFT, which in a few left the potential's cell as it was.", "In our tests the cohesive energies of 22 transition metals missed by 0.4 eV per atom on average, and a compound carries its elements' errors in proportion.", "The states at the Fermi level are averaged over about 0.1 eV.", "A label such as Mn1 counts that element's sites, in the structure's order.", "The formation energy is relative to antiferromagnetic δ-Mn (lower in r²SCAN than its usual form), fcc Al and diamond Si.", "Our list of phases has no other structure of this formula, so none was compared.", "r²SCAN can give a metal moments that are too large, or that the real one lacks, and can choose the wrong order."], "values": {"formation_energy_eV_per_atom": -0.206, "energy_above_hull_meV_per_atom": 95, "cohesive_energy_eV_per_atom": 3.92, "band_gap_eV": 0.0, "states_at_fermi_level_per_eV_per_atom": 0.42, "unenhanced_sommerfeld_coefficient_mJ_per_K2_per_mol_of_atoms": 0.98, "density_g_per_cm3": 4.69, "volume_Å3_per_atom": 12.95, "magnetic_order": "ferrimagnetic", "kind_of_order_is_decided_in_this_method": true, "net_moment_μB_per_formula_unit": 0.69, "dimensions_of_bonding": 3, "is_polar": true, "nearest_neighbours_Å": {"Mn–Si": 2.43, "Mn–Al": 2.48, "Al–Al": 2.54}, "neighbours": {"Mn1": "2 Si at 2.52 Å and 8 Al at 2.56 to 2.66 Å", "Mn2": "4 Al (2 at 2.48 and 2 at 2.51 Å), 6 Si at 2.55 to 2.69 Å and 4 Mn (2 at 3.07 and 2 at 3.08 Å)", "Mn3": "7 Al at 2.50 to 2.66 Å and 3 Si (1 at 2.55, 1 at 2.67 and 1 at 2.71 Å)", "Mn4": "3 Si (1 at 2.43, 1 at 2.44 and 1 at 2.53 Å), 7 Al at 2.55 to 2.70 Å and 4 Mn at 3.07 to 3.20 Å", "Al1": "5 Mn (2 at 2.52, 1 at 2.61 and 2 at 2.66 Å) and 5 Al (2 at 2.55, 1 at 2.64 and 2 at 2.65 Å)", "Al2 and Al4": "5 Mn at 2.50 to 2.68 Å, 2 Si at 2.52 to 2.56 Å and 3 Al at 2.61 to 2.70 Å", "Al3": "2 Al at 2.54 and 2.55 Å, 5 Mn at 2.55 to 2.66 Å and 3 Si (1 at 2.59, 1 at 2.63 and 1 at 2.72 Å)", "Al5": "5 Mn at 2.48 to 2.70 Å, 1 Si at 2.51 Å and 4 Al at 2.54 to 2.70 Å", "Si1 and Si2": "5 Mn at 2.43 to 2.69 Å, 2 Al at 2.51 to 2.55 Å and 3 Si at 2.59 to 2.75 Å", "Si3": "5 Mn at 2.52 to 2.71 Å and 5 Al at 2.52 to 2.72 Å"}, "lowest_mixture_of_other_formulas": [{"formula": "MnAlSi", "space_group": "P4/nmm", "share_of_atoms": 0.643, "formation_energy_eV_per_atom": -0.319, "structure_is_from": "our own calculations"}, {"formula": "Mn3Al5", "space_group": "I4/mmm", "share_of_atoms": 0.254, "formation_energy_eV_per_atom": -0.283, "structure_is_from": "Alexandria"}, {"formula": "Mn3Al9Si", "space_group": "P6_3/mmc", "share_of_atoms": 0.103, "formation_energy_eV_per_atom": -0.234, "structure_is_from": "the Materials Project"}], "energy_above_that_mixture_meV_per_atom": 95}, "structure": {"cell": {"a": 4.604, "b": 7.889, "c": 13.029, "beta": 99.93}, "sites": [["Mn", "2a", 0, 0, 0], ["Mn", "2b", 0, 0.2445, 0.5], ["Mn", "4c", 0.1674, 0.747, 0.8336], ["Mn", "4c", 0.1726, 0.4952, 0.3394], ["Al", "2a", 0, 0.3313, 0], ["Al", "2a", 0, 0.6661, 0], ["Al", "4c", 0.1655, 0.4146, 0.83], ["Al", "4c", 0.1647, 0.1646, 0.3322], ["Al", "4c", 0.1645, 0.8226, 0.3365], ["Si", "2b", 0, 0.5731, 0.5], ["Si", "2b", 0, 0.9214, 0.5], ["Si", "4c", 0.1712, 0.07, 0.8315]], "relaxed_in": "r²SCAN", "before_relaxation": {"source": "a calculated one from the Materials Project", "space_group": "C2", "cell": {"a": 4.563, "b": 7.849, "c": 12.962, "beta": 99.86}, "sites": [["Mn", "2a", 0, 0, 0], ["Mn", "2b", 0, 0.247, 0.5], ["Mn", "4c", 0.1657, 0.7474, 0.8333], ["Mn", "4c", 0.1738, 0.4984, 0.3384], ["Al", "2a", 0, 0.3276, 0], ["Al", "2a", 0, 0.6665, 0], ["Al", "4c", 0.1648, 0.4181, 0.8316], ["Al", "4c", 0.1659, 0.1669, 0.3325], ["Al", "4c", 0.1667, 0.8266, 0.3358], ["Si", "2b", 0, 0.5777, 0.5], ["Si", "2b", 0, 0.9196, 0.5], ["Si", "4c", 0.1674, 0.0759, 0.8326]]}}, "run_times": {"relaxation_and_ground_state": ["The learned potential PET-OMat, first guess at the structure, which DFT may not use (18 atoms): 10 s on 4 vCPUs (AMD EPYC).", "r²SCAN single point (18 atoms, 50 k-points, spin-polarised): 31 s on 4 vCPUs (AMD EPYC).", "r²SCAN single point, 24 runs: from 9 s (18 atoms, 243 k-points, light settings) to 45 s (36 atoms, 120 k-points, spin-polarised, light settings) on 16 vCPUs (AMD EPYC), summing to 10 min.", "r²SCAN relaxation (18 atoms, 192 k-points, spin-polarised, 14 steps): 18 min on 16 vCPUs (AMD EPYC).", "r²SCAN single point, 27 runs (spin-polarised): from 60 s to 12 min (both of those: 36 atoms, 120 k-points, light settings) on 16 vCPUs (AMD EPYC), summing to 2.2 h.", "r²SCAN relaxation, 6 runs (spin-polarised): from 33 s (18 atoms, 192 k-points, 7 steps) to 87 s (36 atoms, 84 k-points, 9 steps) on 16 vCPUs (AMD EPYC), summing to 5.5 min.", "r²SCAN single point with band energies, 3 runs (18 atoms, 384 k-points, spin-polarised): from 25 s (bands at 27 k-points) to 81 s (bands at 340 k-points) on 16 vCPUs (AMD EPYC), summing to 2.4 min.", "Together these used 45 vCPU-hours."]}}